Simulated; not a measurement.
{"formula": "C15H14BrNO", "space_group": "P1", "property": "relaxed structure and formation energy", "method": {"name": "r²SCAN+rVV10", "program": "dft", "known_error": "On molecular and organic crystals with hydrogen in our tests, none with a Hubbard U, it put 14 formation energies 0.1 eV per atom below their measured enthalpies, and made volumes 5% too small, on average. Its competing phases and elements may have used any of our builds. Put on one zero, their energies agreed within 0.13 meV per atom in nine of ten, but about one magnetic run in fifty ended in another state."}, "notes": ["The hull is built from a list of measured and predicted phases of these elements, in the same method. Most of those were relaxed by a learned potential and then loosely by DFT, which in a few left the potential's cell as it was.", "The formation energy leaves out zero-point energy, which matters with so much hydrogen.", "The cohesive energy is relative to free atoms, and not to free molecules.", "An organic compound can lie far above the hull and still keep, since its bonds change only over high barriers.", "The groups are judged by their atoms' distances, and leave out bonds to metals.", "A label such as C1 counts that element's sites, in the structure's order.", "The formation energy is relative to graphite, H₂ molecules, O₂ molecules, N₂ molecules and solid Br₂.", "Our list of phases has no other structure of this formula, so none was compared.", "In a crystal of molecules, the gap in r²SCAN+rVV10 was typically 35 to 45% narrower than by G₀W₀ in our tests."], "structure": {"cell": {"a": 7.862, "b": 8.359, "c": 10.155, "alpha": 86.48, "beta": 83.74, "gamma": 70.1}, "sites": [["C", "1a", 0, 0, 0], ["C", "1a", 0.0192, 0.12, 0.557], ["C", "1a", 0.0346, 0.6016, 0.1678], ["C", "1a", 0.105, 0.7608, 0.7999], ["C", "1a", 0.1309, 0.6139, 0.3836], ["C", "1a", 0.1487, 0.6405, 0.2462], ["C", "1a", 0.1845, 0.9084, 0.9694], ["C", "1a", 0.2349, 0.7891, 0.869], ["C", "1a", 0.3233, 0.9352, 0.0406], ["C", "1a", 0.3461, 0.1898, 0.3027], ["C", "1a", 0.3725, 0.7162, 0.4132], ["C", "1a", 0.4092, 0.0552, 0.2141], ["C", "1a", 0.4044, 0.3457, 0.9672], ["C", "1a", 0.4386, 0.3212, 0.8313], ["C", "1a", 0.4616, 0.225, 0.3806], ["C", "1a", 0.4712, 0.7409, 0.5253], ["C", "1a", 0.5244, 0.394, 0.032], ["C", "1a", 0.5905, 0.3423, 0.7592], ["C", "1a", 0.5926, 0.9539, 0.2089], ["C", "1a", 0.6449, 0.1237, 0.3734], ["C", "1a", 0.6778, 0.4186, 0.9622], ["C", "1a", 0.71, 0.9874, 0.2871], ["C", "1a", 0.7092, 0.3916, 0.8258], ["C", "1a", 0.8074, 0.4647, 0.0308], ["C", "1a", 0.8691, 0.9744, 0.9316], ["C", "1a", 0.8818, 0.5145, 0.3624], ["C", "1a", 0.901, 0.5355, 0.2241], ["C", "1a", 0.9234, 0.8549, 0.8324], ["C", "1a", 0.9367, 0.0602, 0.4511], ["C", "1a", 0.9947, 0.5524, 0.4411], ["H", "1a", 0.0487, 0.6271, 0.0619], ["H", "1a", 0.1447, 0.6701, 0.721], ["H", "1a", 0.1642, 0.0481, 0.5529], ["H", "1a", 0.2492, 0.6929, 0.1998], ["H", "1a", 0.2035, 0.267, 0.3076], ["H", "1a", 0.3053, 0.8374, 0.3629], ["H", "1a", 0.2871, 0.3249, 0.0216], ["H", "1a", 0.3777, 0.717, 0.8449], ["H", "1a", 0.3782, 0.8264, 0.5986], ["H", "1a", 0.4123, 0.3291, 0.449], ["H", "1a", 0.4646, 0.8685, 0.0024], ["H", "1a", 0.4663, 0.6303, 0.3395], ["H", "1a", 0.5023, 0.4102, 0.1382], ["H", "1a", 0.538, 0.6197, 0.5753], ["H", "1a", 0.5743, 0.7958, 0.4855], ["H", "1a", 0.6174, 0.3169, 0.6543], ["H", "1a", 0.6455, 0.8445, 0.1458], ["H", "1a", 0.7267, 0.0469, 0.9543], ["H", "1a", 0.8296, 0.4073, 0.7716], ["H", "1a", 0.8504, 0.9054, 0.2813], ["H", "1a", 0.7779, 0.4638, 0.4056], ["H", "1a", 0.9308, 0.4683, 0.9701], ["H", "1a", 0.9462, 0.9273, 0.4697], ["H", "1a", 0.9566, 0.1013, 0.6553], ["H", "1a", 0.961, 0.0922, 0.0778], ["H", "1a", 1.0038, 0.0722, 0.3521], ["H", "1a", 0.9805, 0.5359, 0.548], ["H", "1a", 1.0041, 0.254, 0.5411], ["O", "1a", 0.2371, 0.6448, 0.4683], ["O", "1a", 0.7486, 0.1642, 0.4548], ["N", "1a", 0.2796, 0.031, 0.1414], ["N", "1a", 0.7787, 0.4933, 0.1551], ["Br", "1a", 0.2739, 0.2542, 0.7429], ["Br", "1a", 0.7421, 0.8268, 0.7357]], "relaxed_in": "r²SCAN+rVV10", "before_relaxation": {"source": "a measured one from the Crystallography Open Database", "space_group": "P1", "cell": {"a": 8.079, "b": 8.57, "c": 10.315, "alpha": 88.39, "beta": 85.61, "gamma": 70.39}, "sites": [["C", "1a", 0, 0, 0], ["C", "1a", 0.0012, 0.13, 0.5554], ["C", "1a", 0.0167, 0.6051, 0.1726], ["C", "1a", 0.091, 0.7683, 0.8049], ["C", "1a", 0.1285, 0.62, 0.3826], ["C", "1a", 0.133, 0.6468, 0.2484], ["C", "1a", 0.176, 0.9099, 0.9765], ["C", "1a", 0.2187, 0.7955, 0.8747], ["C", "1a", 0.3092, 0.939, 0.05], ["C", "1a", 0.3454, 0.189, 0.3053], ["C", "1a", 0.3587, 0.7205, 0.4145], ["C", "1a", 0.4014, 0.0559, 0.2169], ["C", "1a", 0.4042, 0.3491, 0.9673], ["C", "1a", 0.431, 0.3244, 0.8399], ["C", "1a", 0.4631, 0.2239, 0.3811], ["C", "1a", 0.4653, 0.7418, 0.5225], ["C", "1a", 0.5224, 0.3965, 0.0325], ["C", "1a", 0.5705, 0.3472, 0.7703], ["C", "1a", 0.5787, 0.9576, 0.2107], ["C", "1a", 0.6314, 0.1261, 0.3766], ["C", "1a", 0.6681, 0.421, 0.9671], ["C", "1a", 0.6862, 0.9897, 0.2893], ["C", "1a", 0.6911, 0.3942, 0.8353], ["C", "1a", 0.7909, 0.4678, 0.0396], ["C", "1a", 0.8624, 0.974, 0.9325], ["C", "1a", 0.8865, 0.5174, 0.3606], ["C", "1a", 0.8935, 0.5424, 0.2236], ["C", "1a", 0.915, 0.8571, 0.8393], ["C", "1a", 0.9247, 0.0608, 0.4585], ["C", "1a", 0.9969, 0.5549, 0.4357], ["H", "1a", 0.0251, 0.6215, 0.0832], ["H", "1a", 0.122, 0.6927, 0.7369], ["H", "1a", 0.1235, 0.0654, 0.5591], ["H", "1a", 0.2135, 0.6925, 0.2089], ["H", "1a", 0.2272, 0.2547, 0.3129], ["H", "1a", 0.3005, 0.8269, 0.3748], ["H", "1a", 0.3063, 0.3345, 0.0125], ["H", "1a", 0.3366, 0.7358, 0.8531], ["H", "1a", 0.3886, 0.8144, 0.5875], ["H", "1a", 0.4246, 0.3159, 0.4354], ["H", "1a", 0.4268, 0.8844, 0.0238], ["H", "1a", 0.4354, 0.6478, 0.3481], ["H", "1a", 0.504, 0.4123, 0.122], ["H", "1a", 0.523, 0.6359, 0.5608], ["H", "1a", 0.552, 0.7886, 0.4878], ["H", "1a", 0.5853, 0.3317, 0.6808], ["H", "1a", 0.6214, 0.8703, 0.1521], ["H", "1a", 0.7441, 0.0342, 0.952], ["H", "1a", 0.7886, 0.4077, 0.7887], ["H", "1a", 0.8027, 0.9197, 0.2871], ["H", "1a", 0.8036, 0.4739, 0.3992], ["H", "1a", 0.8926, 0.4746, 0.9948], ["H", "1a", 0.9343, 0.9474, 0.4804], ["H", "1a", 0.9405, 0.1281, 0.6389], ["H", "1a", 0.9685, 0.0822, 0.0632], ["H", "1a", 0.9843, 0.0622, 0.3734], ["H", "1a", 0.987, 0.5379, 0.525], ["H", "1a", 0.9901, 0.2422, 0.5325], ["O", "1a", 0.2321, 0.6515, 0.4678], ["O", "1a", 0.7421, 0.1646, 0.4595], ["N", "1a", 0.2765, 0.0312, 0.1446], ["N", "1a", 0.7689, 0.4993, 0.1572], ["Br", "1a", 0.2685, 0.2593, 0.7496], ["Br", "1a", 0.7414, 0.8211, 0.7451]]}}, "values": {"formation_energy_eV_per_atom": -0.058, "energy_above_hull_meV_per_atom": 235, "cohesive_energy_eV_per_atom": 4.98, "band_gap_eV": 2.36, "gap_is_direct": true, "least_direct_gap_eV": 2.36, "density_g_per_cm3": 1.62, "volume_Å3_per_atom": 9.74, "magnetic_order": "none", "covalent_groups_of_non_metals_per_formula_unit": {"C15H14BrNO": 1}, "dimensions_of_bonding": 0, "is_polar": true, "nearest_neighbours_Å": {"C–H": 1.08, "C–N": 1.28, "C–O": 1.35, "C–C": 1.38, "C–Br": 1.9}, "neighbours": {"C1, C3, C4, C6, C8, C10, C13, C15, C17, C18, C19, C22, C23, C25, C26 and C30": "1 H at 1.08 to 1.09 Å and 2 C at 1.38 to 1.40 Å (C–C–C 118 to 121°)", "C2 and C16": "3 H at 1.09 Å and 1 C at 1.51 Å", "C5 and C20": "1 O at 1.35 to 1.36 Å and 2 C at 1.40 Å", "C7 and C21": "3 C at 1.40 to 1.46 Å", "C9 and C24": "1 H at 1.10 Å, 1 N at 1.28 Å and 1 C at 1.46 Å (N–C–C 121°)", "C11 and C29": "2 H at 1.09 to 1.10 Å (108 to 109° apart), 1 O at 1.44 Å and 1 C at 1.51 Å (O–C–C 108°)", "C12 and C27": "1 N at 1.40 Å and 2 C at 1.40 Å", "C14 and C28": "2 C at 1.39 Å (122° apart) and 1 Br at 1.90 Å", "H1, H2, H3, H4, H5, H6, H7, H8, H9, H10, H11, H12, H13, H14, H15, H16, H17, H18, H19, H20, H21, H22, H23, H24, H25, H26, H27 and H28": "1 C at 1.08 to 1.10 Å", "O1 and O2": "2 C at 1.35 to 1.44 Å (117° apart)", "N1 and N2": "2 C at 1.28 to 1.40 Å (122° apart)", "Br1 and Br2": "1 C at 1.90 Å"}, "lowest_mixture_of_other_formulas": [{"formula": "C", "share_of_atoms": 0.406}, {"formula": "CH4", "space_group": "I-43m", "share_of_atoms": 0.312, "formation_energy_eV_per_atom": -0.258, "structure_is_from": "the Materials Project"}, {"formula": "NH4Br", "space_group": "P-43m", "share_of_atoms": 0.188, "formation_energy_eV_per_atom": -0.6, "structure_is_from": "the Materials Project"}, {"formula": "H2O", "space_group": "R-3", "share_of_atoms": 0.094, "formation_energy_eV_per_atom": -1.067, "structure_is_from": "the Materials Project"}], "energy_above_that_mixture_meV_per_atom": 235}, "measured": ["Measured at 292 K: a = 8.079 Å, b = 8.570 Å, c = 10.315 Å, α = 88.39°, β = 85.61° and γ = 70.39° (Ma et al., Acta Crystallographica E, 2007; COD 2215942). The relaxed volume is 7.0% smaller. In the measured cell, the relaxed fractional coordinates put every atom but H within 0.13 Å of its measured place, and every H within 0.32 Å. A measured place of H is often rough, above all where it was found with X-rays, which hardly see H and put it too near the atom that it is bonded to. One C atom's 2 nearest C in the measured crystal lie at a mean of 1.34 Å, and in the relaxed one the same atoms lie at a mean of 1.39 Å. Either the calculation or the measurement may be at fault, since published coordinates are often much less sure than the cell."], "notes_on_the_results": {"notes": ["DFT reaches this structure both by itself and after a learned potential has taken the relaxation's first steps. No distortion of lower symmetry was looked for, except any that an order of spins or orbitals brings, so the crystal may be unstable against one.", "Its volume ends 7% smaller than in the measured structure from which it began. The calculation leaves out thermal and zero-point expansion.", "The strongest bonds, judged by their lengths, form separate C₁₅H₁₄ONBr groups, and the shortest contact between those is H–H at 2.10 Å. Between atoms other than H it is C–C at 3.38 Å.", "No moments survive from a start with parallel spins.", "The band gap is direct, at the zone-boundary point k = (0.5, 0.5, 0). The valence bands are as high at Γ, to within 0.01 eV. Here k is in the reciprocal axes of the conventional cell."]}, "run_times": {"relaxation_and_ground_state": ["The learned potential PET-MAD, first guess at the structure, which DFT may not use (64 atoms): 73 s on 4 vCPUs (AMD EPYC).", "r²SCAN+rVV10 single point, 2 runs (64 atoms, 18 k-points, spin-polarised): 31 to 34 s each on 16 vCPUs (Intel Xeon).", "r²SCAN+rVV10 relaxation, 3 runs (64 atoms): from 29 s (12 k-points, 12 steps) to 73 s (75 k-points, 2 steps) on 16 vCPUs (Intel Xeon), summing to 2.7 min.", "r²SCAN+rVV10 single point with band energies, 3 runs (64 atoms, 18 k-points): from 15 s (bands at 15 k-points) to 69 s (bands at 94 k-points) on 16 vCPUs (Intel Xeon), summing to 2.5 min.", "Together these used 1.8 vCPU-hours."]}}